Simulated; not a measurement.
{"formula": "Rb2CuF6", "space_group": "I4/mmm", "property": "magnetic ground state among collinear orders", "method": {"name": "r²SCAN", "program": "dft", "known_error": "On insulators without a U in our tests, it told rightly whether a magnet has a net moment or is an antiferromagnet in 124 of 135, missed measured ordered moments by 0.4 μB on average, and gave an order to 9 of 22 that really have none. Its competing phases and elements may have used any of our builds. Put on one zero, their energies agreed within 0.13 meV per atom in nine of ten, but about one magnetic run in fifty ended in another state."}, "notes": ["The moments are spins alone, and a site's is that within a sphere whose radius is about 0.4 of its atom's shortest bond.", "A label such as F2 counts that element's sites, in the structure's order."], "caution": "Some of these results are doubtful; see the notes after them.", "values": {"magnetic_order": "antiferromagnetic", "kind_of_order_is_decided_in_this_method": false, "net_moment_μB_per_formula_unit": 0.0, "site_moments_μB": {"Cu": [0.52, -0.52], "F2": [0.13, -0.13]}, "list_of_orders_from_another_structure_or_filling": [{"order": "the ground state's order (spins opposed in half of the Cu–Cu pairs at 5.91 Å)", "energy_meV_per_magnetic_atom": -0.8}, {"order": "parallel spins", "energy_meV_per_magnetic_atom": 0}, {"order": "spins opposed in all of the Cu–Cu pairs at 5.91 Å", "energy_meV_per_magnetic_atom": 1.9}]}, "structure": {"cell": {"a": 6.08, "c": 8.117}, "sites": [["Rb", "4d", 0, 0.5, 0.25], ["Cu", "2a", 0, 0, 0], ["F", "4e", 0, 0, 0.2161], ["F", "8h", 0.216, 0.216, 0]], "relaxed_in": "r²SCAN", "starting_structure": "a calculated one from the Materials Project"}, "ground_state": {"method": "r²SCAN", "program": "dft", "energy_above_hull_meV_per_atom": 0}, "notes_on_the_results": {"notes": ["By their coarse meshes of k-points, the list's energies can be several meV off.", "The runs in the list of orders had another structure, spin state or filling of the orbitals than the ground state, so their energies don't measure the coupling of its spins.", "The crystal's relaxation began in space group Fm-3m with 9 atoms in the primitive cell, and didn't keep that symmetry.", "Learned potentials relaxed some other structures of this formula and put them higher, and DFT didn't calculate them, so one may still be lower.", "The magnetic order is undecided, since the lowest states are too close to rank with confidence. One of them has a net moment of 1.0 μB per formula unit, and the values are for another. Spins are opposed in half of the Cu–Cu pairs at 5.91 Å and in all at 6.08 Å. The spins form alternating (1 −1 0) layers, 4.3 Å apart. In the usual cubic axes of the undistorted crystal, they are (100) layers.", "This is the lowest state found from 12 collinear starts. The list's distances and energies, per Cu, are from rougher runs with fewer k-points, on one structure close to the final one. With the two compared states relaxed and with the full k-points, this state lies 0.9 meV per Cu below parallel spins.", "The starting structure's symmetry leaves electrons in a partly filled degenerate level, so strains that split it were tried too, and led to this state.", "Parallel spins gain 66 meV per Cu on leaving the crystal's symmetry, under which the electrons share a degenerate level's orbitals equally. That comes from filling some of those orbitals rather than others, together with the distortion, and mostly from the filling if the atoms hardly move. The comparison of the orders allows for it.", "Without a U, the gap in r²SCAN of a compound with moments on an open d shell can be several times too narrow."]}}